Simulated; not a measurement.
{"title": "A matched pair for the selective deposition of HfO₂: HfCp(NMe₂)₃, with OctPO₃H₂ as the inhibitor, on Cu(111) and on SiO₂", "precursor": "HfCp(NMe₂)₃ [(cyclopentadienyl)tris(dimethylamido)hafnium]", "inhibitor": "OctPO₃H₂ [octylphosphonic acid]", "co-reactant": "H₂O [water]", "series": ["Selective deposition: HfCp(NMe₂)₃ [(cyclopentadienyl)tris(dimethylamido)hafnium], after each inhibitor, on two surfaces. The first is bare Cu(111), and the second is amorphous SiO₂ with 4.1 OH per nm²"], "method": "Plane-wave PAW DFT, on periodic slabs. Learned potentials quenched any glass and proposed the poses and paths, and r²SCAN+rVV10 refined the lowest, so it gives the structures, bond lengths and charges. The other functionals' energies are single points on those structures, with hybrids only where the slab has a gap. A lower pose or path may exist, and only a few sorts of first reaction were searched. On a layer those were up to three sorts at what is left of the surface, and one attack on the inhibitor.", "known_errors": "Such calculations failed our test of whether they predict a measured selectivity. A kinetic rule, which we fixed beforehand, turned their energies into a call of growth on one surface, on the other, or with no selectivity. It was right for 22 of 50 published cases (44%), where always saying “no selectivity” is right for 25. Of the 25 selective cases it got 6 and had 3 backwards, and it called 9 of the other 25 selective. Where all the functionals agreed it was right for 19 of 38. On 24 further cases it got 11, as does that same guess. This tests the slabs, the energies and that rule together, and says nothing of any one energy's accuracy. The simpler comparisons of rates that are given here weren't tested themselves, and neither they nor the methods' agreement should be read as a forecast of whether or where a film grows. Each surface is one small, ideal patch, which is taken to stay as it is. A rate is that of the most reactive site that was found, however scarce, so a face with few such sites can seem as reactive as one with many. Steps, grain boundaries, dirt, later reactions, the precursor's decomposition in the gas and the growth of nuclei are left out, so a ratio of first steps' rates isn't a film's selectivity. This method's transition states missed our check against measurements: r²SCAN+rVV10 put 18 of 19, mostly of small molecules on silicon and metals, lower against the gas than experiments do, and was off by 0.38 eV on average (76% of their mean size, or 3.7 decades in a rate at 250 °C), and rev-vdW-DF2 by 0.30 eV (59%). A second check judged r²SCAN+rVV10's mean errors by pass marks that we fixed beforehand. Its measurements are mostly of small molecules, and its desorptions mostly of weakly bound ones, near 200 K. The 55 free-energy barriers to desorption from metals were 22% off, mostly too high, which passes, but is no better than guessing one value for all (rev-vdW-DF2 was 30% off, mostly too low, and misses). Without Au and Ag r²SCAN+rVV10's error is 32%, which would miss. The 31 on bare oxides and graphite were 18% off, which passes (rev-vdW-DF2 was 29% off, and misses). The 20 prefactors of desorption were 1.5 decades off, mostly too high, which only just passes, but is no better than guessing one value for all. The 16 free-energy barriers to a first reaction on metals were 26% off, mostly too low, which misses (rev-vdW-DF2 was 26% off, mostly too low, and misses). The 14 free-energy barriers to a layer's decomposition on metals were 51% off, mostly too high, which misses, and is no better than guessing one value for all (rev-vdW-DF2 was 50% off, and misses). The worst was four times too high, in a perfect layer that left its fragments no free site, and 3 more layers gave no value. The 10 chances that a precursor reacts at a collision were 4.2 decades off, too high in 8, which misses, and is no better than guessing one value for all (rev-vdW-DF2 was 4.0 decades off, too high in 8, and misses). About half of those references are our estimates from the dose that saturates a face, whereas the calculation is for its best site. The 12 chances that H₂ or CH₄ reacts at a collision with a metal were 1.6 decades off, too high in 12, which passes (rev-vdW-DF2 was 1.0 decades off, too high in 10, and passes). The 43 full layers' densities were 27% off, which misses. On metals the outcome was right for 42 of 43 molecules that react on heating, and 18 of 27 that leave whole, which misses. Another 5 of its slowest cases hadn't ended. No rate was checked for a precursor of Mo, Ru or Hf, on a native oxide, or for any precursor on a layer. The SiO₂ slab isn't in its lowest form. The values here count from the slab as it was prepared, unless they say otherwise.", "definitions": "Energies are electronic ones, in eV, with no zero-point term. A binding energy, a top and a reaction energy count from the surface and the molecule apart, and are negative where they lie lower. A reaction's top is its highest saddle, or what stands in for one, and its products may lie higher still. Its barrier is that top above the whole molecule's bound state, as it's given. No barrier was searched between that state and the gas or a path's start, so the desorption barrier is taken as the binding's size. A reaction's values are those of the site where its path was followed, and its product may lie lower at another. A table of the fastest reaction's rates takes each method's own fastest at each temperature. But on a layer each reaction's way in from the gas was followed too, and gives the top where it's the harder step. A layer's loss counts from the intact layer, with any co-reactant apart. It's that of one of the better-held molecules, so a weaker one may go sooner, and the last ones later. A method that has no value for it is given r²SCAN+rVV10's in the fates. Those and the uptakes are a freshly dosed layer's, before any co-reactant. A star marks what is bound to the surface, and ·H a molecule or ligand that has taken up a hydrogen.", "rates": {"about": "Rates are by transition-state theory, from each named method's energies on r²SCAN+rVV10's structures, with a value for each temperature. The spread is the range of the methods' logarithms. rev-vdW-DF2 and optB88-vdW are close kin, so their agreement shows little. Gases are ideal, with their translation, rigid rotation, symmetry number and spin. Calculated vibrations are r²SCAN+rVV10's harmonic ones, of the whole molecule and of the surface's light atoms that it engages. A small imaginary one counts as real, and any under 50 cm⁻¹ is raised to that. Estimated vibrations come from a rule of ours, which turns a gas's rigid motions into soft vibrations and is fitted to calculated ones, so their prefactors are only typical ones. On 919 calculated states, most of them outside that fit, it misses the free energy's thermal part by 12% on average (about 13-fold in a rate at 280 °C), and by far more with bulky ligands, so it's shifted to match a like calculated state where there is one. For a bulky precursor that is bonded or reacting on an insulator's layer, that shift instead comes from fits of ours to how tightly its structure is held, made on about 4,000 calculated states. With each face left out in turn, they miss those states' thermal part by 5% on average (about threefold in a rate at 250 °C). They're less sure in the most crowded states, and at a top that is no saddle. On a conductor's layer the same fits are used, and are less sure, since they were made on insulators. They're corrected there by half of their mean miss on the clean face, for that precursor or else for others. Every site is taken to cover 0.2 nm², to match the calculated one, to ignore its neighbours and to trap each molecule that strikes it while it's empty. Desorption follows from that by detailed balance. “At once” marks a constant over kT/h, about 10¹³ s⁻¹, where this theory fails and no spread is given. A reaction's rate is how fast an unreacted site is converted for good, if that were its only reaction. A product can fall back until its by-product leaves, or until a further step uses it up, which is assumed to take a second. Only the time that a site spends unreacted is counted, so a rate can exceed that step's. A layer's group that leaves as a molecule counts as lost only once it's in the gas. An H atom that splits off an arriving molecule on a metal is assumed not to return. The rate includes the wait for a molecule, so it can't exceed the collisions, and methods that all reach that limit may still differ on the barrier. Tunnelling, other conformers and a weakly bound molecule's free gliding are left out, so the spread isn't the whole error. These are single steps on an ideal face, and not rates of growth.", "celsius": [150, 250, 350], "pressures_Pa": {"precursor": 10, "inhibitor": 100, "co-reactant": 100}}, "surfaces": {"Cu(111)": {"is": "bare Cu(111)", "work_function_eV": {"r²SCAN+rVV10": 4.93}}, "SiO₂": {"is": "amorphous SiO₂ with 4.1 OH per nm²", "note": "This is one patch of 1.5 nm² of one glass, whose sites differ from each other and from other patches'. It has strained small rings, and hollows about 5 Å deep.", "slab's_band_edges_from_the_vacuum_eV": {"r²SCAN+rVV10": {"highest_filled": -8.15, "lowest_empty": -1.93}, "HSE06-D3(BJ)": {"highest_filled": -9.09, "lowest_empty": -1.75}}}}, "precursor_on_the_clean_surfaces": {"Cu(111)": {"cell": "0.88 nm², 64 atoms before the gas, 4×4 k-points and 510 eV", "doubts": ["Some of these results are doubtful; see the notes after them."], "whole_molecule": {"held_by": "3 bonds between its N and the face's Cu and 3 bonds between its Hf and the face's Cu", "shortest_distances_Å": {"its N to the face's Cu": 2.24, "its Hf to the face's Cu": 3.09}, "its_most_stretched_bond": "Hf–N, by 4%", "bader_charge_of_the_bound_molecule_e": 0.0, "binding_energy_eV": {"r²SCAN+rVV10": -1.37, "rev-vdW-DF2": -0.8, "optB88-vdW": -1.01, "spread": "0.57 eV (42%)"}, "vibrations": "calculated", "desorption": {"log10_prefactor_per_second_at_250_C": 21.4, "log10_rate_constant_per_second": {"r²SCAN+rVV10": [5.9, 8.9, 10.8], "rev-vdW-DF2": [12.6, "at once", "at once"], "optB88-vdW": [12.3, "at once"]}}}, "fastest_reaction_by_r²SCAN+rVV10_at_250_C": {"equation": "HfCp(NMe₂)₃ → C₁₁H₂₂HfN₃* + H*, by C–H scission", "doubts": ["Some of these results are doubtful; see the notes after them."], "sort": "scission of one of its C–H bonds", "lengths_at_its_top_Å": {"C–H, parting": 1.83}, "bader_charge_of_the_gas's_atoms_at_its_end_e": 0.03, "reaction_energy_eV": {"r²SCAN+rVV10": -0.87, "rev-vdW-DF2": -0.5, "optB88-vdW": -0.7, "spread": "0.37 eV (43%)"}, "vibrations": "calculated", "log10_prefactor_per_second_at_250_C": 15.0, "notes_on_the_results": {"doubts": ["By r²SCAN+rVV10 at 250 °C its H could return within a second, so its rate holds only if that H is carried off."]}}, "other_reactions": [{"equation": "HfCp(NMe₂)₃ → Hf(C₅H₅)(NMe₂)₂* + NMe₂*", "doubts": ["Some of these results are doubtful; see the notes after them."], "r²SCAN+rVV10": {"reaction_energy_eV": -1.3}, "notes_on_the_results": {"doubts": ["At 250 °C its product mostly falls back.", "On its path the molecule comes near its periodic image, so the values include that contact."]}}, {"equation": "HfCp(NMe₂)₃ → Hf(NMe₂)₃* + C₅H₅*", "doubts": ["Some of these results are doubtful; see the notes after them."], "r²SCAN+rVV10": {"reaction_energy_eV": -1.75}, "notes_on_the_results": {"doubts": ["Another proposed path, which might be lower, came to nothing in DFT.", "On its path the molecule comes near its periodic image, so the values include that contact.", "Its reaction energy is that of a lower form of the product, to which no way was calculated."]}}], "notes_on_the_results": {"doubts": ["The bound molecule comes within 2.3 Å of its periodic image, so its energy includes that contact."]}}, "SiO₂": {"cell": "1.45 nm², 101 atoms before the gas, 1×1 k-points and 540 eV", "doubts": ["Some of these results are doubtful; see the notes after them."], "whole_molecule": {"held_by": "1 hydrogen bond between its N and the face's H", "shortest_distances_Å": {"its N to the face's H": 1.6}, "its_most_stretched_bond": "Hf–N, by 5%", "bader_charge_of_the_bound_molecule_e": 0.15, "binding_energy_eV": {"r²SCAN+rVV10": -1.3, "rev-vdW-DF2": -1.15, "optB88-vdW": -1.51, "HSE06-D3(BJ)": -1.37, "ωB97M-V": -1.32, "spread": "0.36 eV (28%)"}, "vibrations": "calculated", "desorption": {"log10_prefactor_per_second_at_250_C": 20.6, "log10_rate_constant_per_second": {"r²SCAN+rVV10": [6.2, 9.0, 10.9], "rev-vdW-DF2": [8.0, 10.4, 12.0], "optB88-vdW": [3.7, 6.9, 9.1], "HSE06-D3(BJ)": [5.4, 8.3, 10.3], "ωB97M-V": [6.0, 8.8, 10.7], "spread": [4.3, 3.5]}}}, "fastest_reaction_by_r²SCAN+rVV10_at_250_C": {"equation": "O–H* + HfCp(NMe₂)₃ → O–Hf(C₅H₅)(NMe₂)₂* + HNMe₂", "sort": "exchange of its NMe₂ with the face's O–H", "lengths_at_its_top_Å": {"O–H, parting": 1.85, "H–N, forming": 1.02, "Hf–O, forming": 2.92}, "reaction_energy_with_the_by_product_in_the_gas_eV": {"r²SCAN+rVV10": -1.74, "rev-vdW-DF2": -1.66, "optB88-vdW": -1.95, "HSE06-D3(BJ)": -1.9, "ωB97M-V": -1.85, "spread": "0.29 eV (17%)"}, "desorption_barrier_of_the_by_product_eV": {"r²SCAN+rVV10": 0.58, "rev-vdW-DF2": 0.46, "optB88-vdW": 0.57, "HSE06-D3(BJ)": 0.44, "ωB97M-V": 0.62, "spread": "0.18 eV (31%)"}, "vibrations": "calculated"}, "other_reactions": [{"equation": "O–H* + HfCp(NMe₂)₃ → O–Hf(NMe₂)₃* + CpH", "doubts": ["Some of these results are doubtful; see the notes after them."], "r²SCAN+rVV10": {"reaction_energy_with_the_by_product_in_the_gas_eV": -0.67}, "notes_on_the_results": {"doubts": ["Another proposed path, which might be lower, came to nothing in DFT."]}}], "notes_on_the_results": {"doubts": ["One of its paths starts from a minimum at about -1.8 eV in r²SCAN+rVV10, which lies below the bound molecule but wasn't counted as whole. A molecule that settles there is held more firmly, and may face higher barriers, than is given."]}}}, "inhibitor_on_the_clean_surfaces": {"Cu(111)": {"cell": "1.48 nm², 108 atoms before the gas, 3×3 k-points and 540 eV", "doubts": ["Some of these results are doubtful; see the notes after them."], "whole_molecule": {"held_by": "1 bond between its O and the face's Cu", "shortest_distances_Å": {"its O to the face's Cu": 2.02}, "bader_charge_of_the_bound_molecule_e": -0.09, "binding_energy_eV": {"r²SCAN+rVV10": -1.86, "rev-vdW-DF2": -1.43, "optB88-vdW": -1.69, "spread": "0.43 eV (23%)"}, "vibrations": "calculated", "desorption": {"log10_prefactor_per_second_at_250_C": 20.1, "log10_rate_constant_per_second": {"r²SCAN+rVV10": [-1.8, 5.3], "rev-vdW-DF2": [3.3, 6.6, 8.7], "optB88-vdW": [0.3, 4.1, 6.7]}}}, "fastest_reaction_by_r²SCAN+rVV10_at_250_C": {"equation": "OctPO₃H₂ → C₈H₁₈O₃P* + H*, by O–H scission", "doubts": ["Some of these results are doubtful; see the notes after them."], "sort": "scission of its O–H bond", "lengths_at_its_top_Å": {"O–H, parting": 1.39}, "bader_charge_of_the_gas's_atoms_at_its_end_e": -1.04, "reaction_energy_eV": {"r²SCAN+rVV10": -2.29, "rev-vdW-DF2": -1.55, "optB88-vdW": -1.79, "spread": "0.74 eV (32%)"}, "vibrations": "calculated", "log10_prefactor_per_second_at_250_C": 13.4, "notes_on_the_results": {"doubts": ["By r²SCAN+rVV10 at 250 °C its H could return within a second, so its rate holds only if that H is carried off.", "On its path the molecule comes near its periodic image, so the values include that contact.", "Its reaction energy is that of a lower form of the product, to which no way was calculated."]}}, "other_reactions": [{"equation": "OctPO₃H₂ → C₈H₁₈O₃P* + H*, by C–H scission", "doubts": ["Some of these results are doubtful; see the notes after them."], "r²SCAN+rVV10": {"reaction_energy_eV": -1.01}, "notes_on_the_results": {"doubts": ["On its path the molecule comes near its periodic image, so the values include that contact."]}}], "notes_on_the_results": {"doubts": ["The bound molecule comes within 2.1 Å of its periodic image, so its energy includes that contact."]}}, "SiO₂": {"cell": "2.90 nm², 202 atoms before the gas, 1×1 k-points and 540 eV", "whole_molecule": {"held_by": "2 hydrogen bonds between its O and the face's H and 2 hydrogen bonds between its H and the face's O", "shortest_distances_Å": {"its O to the face's H": 1.68, "its H to the face's O": 1.87}, "bader_charge_of_the_bound_molecule_e": 0.05, "binding_energy_eV": {"r²SCAN+rVV10": -1.79, "rev-vdW-DF2": -1.69, "optB88-vdW": -2.03, "HSE06-D3(BJ)": -1.92, "ωB97M-V": -1.79, "spread": "0.34 eV (19%)"}, "vibrations": "calculated", "desorption": {"log10_prefactor_per_second_at_250_C": 21.3, "log10_rate_constant_per_second": {"r²SCAN+rVV10": [0.9, 4.8, 7.4], "rev-vdW-DF2": [2.1, 5.8, 8.3], "optB88-vdW": [-1.9, 2.5, 5.5], "HSE06-D3(BJ)": [-0.6, 3.6, 6.4], "ωB97M-V": [1.0, 4.9, 7.5], "spread": [4.0, 3.3, 2.8]}}}, "fastest_reaction_by_r²SCAN+rVV10_at_250_C": {"equation": "OH* + OctPO₃H₂ → C₈H₁₈O₃P* + H₂O", "sort": "condensation of its O–H with the face's O–H group", "lengths_at_its_top_Å": {"O–H, parting": 1.23, "Si–O, parting": 1.77, "H–O, forming": 1.17, "Si–O, forming": 1.81}, "reaction_energy_with_the_by_product_in_the_gas_eV": {"r²SCAN+rVV10": -1.22, "rev-vdW-DF2": -1.11, "optB88-vdW": -1.35, "HSE06-D3(BJ)": -1.31, "ωB97M-V": -1.23, "spread": "0.24 eV (20%)"}, "desorption_barrier_of_the_by_product_eV": {"r²SCAN+rVV10": 0.29, "rev-vdW-DF2": 0.12, "optB88-vdW": 0.2, "HSE06-D3(BJ)": 0.09, "ωB97M-V": 0.27, "spread": "0.20 eV (69%)"}, "vibrations": "calculated and estimated"}, "other_reactions": [{"equation": "OctPO₃H₂ → C₈H₁₈O₃P* + H*, by O–H scission, opening one of the face's Si–O bonds", "r²SCAN+rVV10": {"reaction_energy_eV": -1.97}, "notes_on_the_results": {"doubts": ["At 250 °C its product mostly falls back.", "A path with a saddle 0.17 eV lower was passed over, for its poorer product or its other stages."]}}]}}, "inhibitor_layers": {"Cu(111)": {"form": "a layer of PC₈H₁₈O₃ from OctPO₃H₂, held by O–Cu bonds (OctPO₃H₂ → PC₈H₁₈O₃* + ½ H₂)", "molecules_in_the_cell": 8, "molecules_per_nm2": 5.4, "height_Å": 13.2, "bonds_to_the_face": {"O–Cu": {"for_each_molecule": 2.2, "mean_Å": 2.08}}, "share_of_the_face_hidden_from_above": 1.0, "widest_opening_from_above_Å": 0.0, "widest_opening_with_one_missing_Å": 0.4, "energy_of_adding_the_first_eV": {"r²SCAN+rVV10": -1.92, "rev-vdW-DF2": -1.31, "optB88-vdW": -1.59, "spread": "0.61 eV (32%)"}, "loss_by_heat": {"equation": "2 PC₈H₁₈O₃* → PC₈H₁₈O₂* + PC₈H₁₇O₃* + HO*", "doubts": ["An acid's layer on a metal may also decompose by C–H scission, which wasn't searched, and so may go far sooner than this.", "Some of these results are doubtful; see the notes after them."], "reaction_energy_eV": {"r²SCAN+rVV10": 2.03, "rev-vdW-DF2": 2.17, "optB88-vdW": 2.22, "spread": "0.19 eV (9%)"}, "vibrations": "calculated and estimated", "log10_rate_of_crossing_its_top_per_molecule_per_second": {"r²SCAN+rVV10": [-17.4, -11.5, -7.5], "rev-vdW-DF2": [-17.2, -11.3, -7.4], "optB88-vdW": [-18.2, -12.2, -8.1], "spread": [1.0, 0.9, 0.7]}, "notes_on_the_results": {"doubts": ["By r²SCAN+rVV10 at 250 °C its product mostly falls back, so its rate of crossing is an upper limit on its decomposing by this path.", "In 2 PC₈H₁₈O₃* → PC₈H₁₈O₂* + PC₈H₁₇O₃* + HO* nothing was followed to the gas. Its products lie where the path ended, which may be far above their lowest places. So the molecule may decompose nearly as fast as it crosses that top.", "A path with a saddle 1.36 eV lower was passed over, for its poorer product or its other stages.", "At the top of C₈H₁₈O₃P* → C₈H₁₇* + HO₃P* one of the face's Cu atoms is pulled 2.3 Å out of it. The top's energy includes that, so it isn't the reaction's on a flat face."]}}, "loss_by_H₂O": {"equation": "C₈H₁₈O₃P* + H₂O → OctPO₃H₂ + OH* (one of its paths)", "doubts": ["Some of these results are doubtful; see the notes after them."], "note": "In r²SCAN+rVV10 its top is crossed far faster than this, and the rate is set by the escape of what leaves.", "reaction_energy_with_the_by_product_adsorbed_eV": {"r²SCAN+rVV10": 0.4, "rev-vdW-DF2": 0.54, "optB88-vdW": 0.52, "spread": "0.14 eV (35%)"}, "reaction_energy_with_the_by_product_in_the_gas_eV": {"r²SCAN+rVV10": 1.74, "rev-vdW-DF2": 1.34, "optB88-vdW": 1.91, "spread": "0.57 eV (33%)"}, "vibrations": "estimated", "log10_rate_per_molecule_per_second": {"r²SCAN+rVV10": [-9.0, -5.0, -2.5], "rev-vdW-DF2": [-5.3, -3.9, -3.1], "optB88-vdW": [-11.1, -6.7, -3.8], "spread": [5.8, 2.8, 1.3]}, "notes_on_the_results": {"doubts": ["A stretch of its way has no located saddle, and a higher one may lie there.", "Its top has no imaginary vibration among the atoms that were moved, so it's very flat, or needs more of the face to move.", "This is of H₂O's binding. The face has rearranged under the bound molecule, in that 5 of its Cu–O bonds parted. The binding includes that, and no barrier to it was searched for.", "The layer is crowded, in that its weakest molecule gains 0.4 eV less than a lone one in r²SCAN+rVV10. Any one molecule's loss can relieve that, so a fast loss may only thin the layer."]}}}, "SiO₂": {"form": "a layer of PC₈H₁₈O₃ from OctPO₃H₂, held by O–Si bonds, in place of some of the face's OH (OctPO₃H₂ + OH* → PC₈H₁₈O₃* + H₂O)", "molecules_in_the_cell": 6, "molecules_per_nm2": 4.1, "height_Å": 9.7, "bonds_to_the_face": {"O–Si": {"for_each_molecule": 1.2, "mean_Å": 1.67}}, "share_of_the_face_hidden_from_above": 1.0, "widest_opening_from_above_Å": 0.2, "widest_opening_with_one_missing_Å": 0.7, "energy_of_adding_the_first_eV": {"r²SCAN+rVV10": -1.18, "rev-vdW-DF2": -1.12, "optB88-vdW": -1.49, "HSE06-D3(BJ)": -1.34, "ωB97M-V": -1.28, "spread": "0.37 eV (31%)"}, "loss_by_H₂O": {"equation": "C₈H₁₈O₃P* + H₂O → OctPO₃H₂ + OH*", "doubts": ["Some of these results are doubtful; see the notes after them."], "note": "In r²SCAN+rVV10 its top is crossed far faster than this, and the rate is set by the escape of what leaves.", "reaction_energy_with_the_by_product_adsorbed_eV": {"r²SCAN+rVV10": -0.43, "rev-vdW-DF2": -0.47, "optB88-vdW": -0.52, "HSE06-D3(BJ)": -0.36, "ωB97M-V": -0.44, "spread": "0.16 eV (37%)"}, "reaction_energy_with_the_by_product_in_the_gas_eV": {"r²SCAN+rVV10": 1.07, "rev-vdW-DF2": 0.78, "optB88-vdW": 1.18, "HSE06-D3(BJ)": 1.04, "ωB97M-V": 1.2, "spread": "0.42 eV (39%)"}, "vibrations": "calculated", "log10_rate_per_molecule_per_second": {"r²SCAN+rVV10": [-1.0, 1.6], "rev-vdW-DF2": [2.5, 4.0, 4.0], "optB88-vdW": [-2.2, 0.5], "HSE06-D3(BJ)": [-0.6, 1.8], "ωB97M-V": [-2.5, 0.3, 2.2]}, "notes_on_the_results": {"doubts": ["One of its bonds parts where no saddle was located, so its saddle is that of another stage.", "The layer is crowded, in that its weakest molecule gains 0.4 eV less than a lone one in r²SCAN+rVV10. Any one molecule's loss can relieve that, so a fast loss may only thin the layer."]}}}}, "precursor_on_a_full_layer": {"Cu(111)": {"cell": "1.48 nm², with 348 atoms in the slab and its layer, 2×2 k-points and a cutoff of 540 eV", "not_searched": ["The clean face's reaction HfCp(NMe₂)₃ → Hf(NMe₂)₃* + C₅H₅* wasn't searched here."], "whole_molecule": {"held_by": "no bond or hydrogen bond, going by distances", "shortest_distances_Å": {"its Hf to an inhibitor's H": 3.4}, "height_of_its_Hf_above_the_undisturbed_layer's_highest_heavy_atom_Å": 4.0, "bader_charge_of_the_bound_molecule_e": 0.01, "binding_energy_eV": {"r²SCAN+rVV10": -0.57, "rev-vdW-DF2": -0.51, "optB88-vdW": -0.78, "spread": "0.27 eV (47%)"}, "vibrations": "estimated", "desorption": {"log10_rate_constant_per_second": {"r²SCAN+rVV10": ["at once", "at once", "at once"], "rev-vdW-DF2": ["at once", "at once", "at once"], "optB88-vdW": [11.2, 12.7, "at once"]}}}}, "SiO₂": {"cell": "1.45 nm², with 269 atoms in the slab and its layer, 1×1 k-points and a cutoff of 540 eV", "not_searched": ["The layer leaves no site for exchange of its NMe₂ with the face's O–H.", "The clean face's reaction O–H* + HfCp(NMe₂)₃ → O–Hf(NMe₂)₃* + CpH wasn't searched here."], "whole_molecule": {"held_by": "no bond or hydrogen bond, going by distances", "shortest_distances_Å": {"its H to an inhibitor's H": 2.26}, "height_of_its_Hf_above_the_undisturbed_layer's_highest_heavy_atom_Å": 1.8, "bader_charge_of_the_bound_molecule_e": 0.01, "binding_energy_eV": {"r²SCAN+rVV10": -0.69, "rev-vdW-DF2": -0.63, "optB88-vdW": -0.97, "HSE06-D3(BJ)": -0.68, "ωB97M-V": -0.79, "spread": "0.34 eV (49%)"}, "vibrations": "estimated", "desorption": {"log10_rate_constant_per_second": {"r²SCAN+rVV10": [12.2, "at once", "at once"], "rev-vdW-DF2": [12.9, "at once", "at once"], "optB88-vdW": [8.9, 10.9, 12.2], "HSE06-D3(BJ)": [12.3, "at once", "at once"], "ωB97M-V": [11.1, 12.6, "at once"], "spread": [4.0, null, null]}}}}}, "precursor_on_a_layer_with_one_molecule_missing": {"Cu(111)": {"cell": "1.48 nm², with 318 atoms in the slab and its layer, 2×2 k-points and a cutoff of 540 eV", "not_searched": ["The clean face's reaction HfCp(NMe₂)₃ → Hf(NMe₂)₃* + C₅H₅* wasn't searched here."], "whole_molecule": {"held_by": "no bond or hydrogen bond, going by distances", "shortest_distances_Å": {"its N to an inhibitor's H": 2.51}, "height_of_its_Hf_above_the_undisturbed_layer's_highest_heavy_atom_Å": 3.4, "bader_charge_of_the_bound_molecule_e": 0.02, "binding_energy_eV": {"r²SCAN+rVV10": -0.61, "rev-vdW-DF2": -0.54, "optB88-vdW": -0.82, "spread": "0.28 eV (46%)"}, "vibrations": "estimated", "desorption": {"log10_rate_constant_per_second": {"r²SCAN+rVV10": ["at once", "at once", "at once"], "rev-vdW-DF2": ["at once", "at once", "at once"], "optB88-vdW": [10.7, 12.3, "at once"]}}}, "notes_on_the_results": {"doubts": ["The search met a form of the layer that lies 0.40 eV below the one that it was given, and its energies count from that."]}}, "SiO₂": {"cell": "1.45 nm², with 241 atoms in the slab and its layer, 1×1 k-points and a cutoff of 540 eV", "not_searched": ["The clean face's reaction O–H* + HfCp(NMe₂)₃ → O–Hf(NMe₂)₃* + CpH wasn't searched here."], "whole_molecule": {"held_by": "no bond or hydrogen bond, going by distances", "shortest_distances_Å": {"its Hf to an inhibitor's H": 3.08}, "bader_charge_of_the_bound_molecule_e": 0.02, "binding_energy_eV": {"r²SCAN+rVV10": -0.87, "rev-vdW-DF2": -0.78, "optB88-vdW": -1.18, "HSE06-D3(BJ)": -0.8, "ωB97M-V": -1.01, "spread": "0.40 eV (46%)"}, "vibrations": "estimated", "desorption": {"log10_prefactor_per_second_at_250_C": 19.1, "log10_rate_constant_per_second": {"r²SCAN+rVV10": [11.9, 13.0], "rev-vdW-DF2": [11.1, 12.7, "at once"], "optB88-vdW": [6.4, 8.8, 10.5], "HSE06-D3(BJ)": [10.9, 12.5, "at once"], "ωB97M-V": [8.4, 10.5, 11.8]}}}, "other_reactions": [{"equation": "O–H* + HfCp(NMe₂)₃ → O–Hf(C₅H₅)(NMe₂)₂* + HNMe₂", "r²SCAN+rVV10": {"reaction_energy_with_the_by_product_in_the_gas_eV": -0.29}, "notes_on_the_results": {"doubts": ["The search met a form of the layer that lies 0.26 eV below the one that it was given, and its energies count from that."]}}], "notes_on_the_results": {"doubts": ["The search met a form of the layer that lies 0.26 eV below the one that it was given, and its energies count from that."]}}}, "comparison": {"about": "These are calculated steps on ideal slabs, and no forecast of whether or where a film grows, even where the methods agree. A rule that we built on such steps called 22 of 50 published cases of selective deposition rightly (44%), where always saying “no selectivity” gets 25. What follows comes from the same states as the rates above. The precursor's uptake is how often an empty site gains it for at least a second. Where the bound molecule stays that long, every collision is assumed to count, less any that a calculated saddle before that state turns back. Otherwise it's the collisions times the chance of its likeliest reaction that leaves its central atom there. It has a range where a product can fall back or carry that atom off, or where the whole molecule, if it ignored its neighbours, would fill most sites but leaves within a second, as the further step that uses that state up takes a second or no time. Where r²SCAN+rVV10 has a by-product leave within that second, its calculated exit is the further step, and gives no range. By our own criterion the inhibitor stays where a lone molecule takes the layer's form within 100 s at 100 Pa, and then can't return to the gas within a second. A form that loses an H to a metal, or an acidic one to a bare metallic nitride's N or a metal's adsorbed O (whose hop to the metal is assumed), stays instead unless it's over 0.2 eV uphill in free energy, with that H adsorbed or gone as H₂ at 0.1 Pa, and always where we lack the H's energy. The layer is then taken to be complete, unless heat removes one of its molecules, or takes one over the top of a scission on a metal (other than a β hydrogen's), within a second, which may only thin it, and the precursor then has no rate. Nor has it where a form that wouldn't last crosses such a top, or loses one of two fragments other than H, sooner than it returns to the gas. Otherwise, where no form stays the surface is taken to be clean, though a few molecules may still break there, and where only another form does, whose layer wasn't calculated, the precursor has no rate. A layer is full by our own cut-off on what a further molecule gains, and a missing molecule's site is as it was before the inhibitor came. Further bonds, cross-links and reactions of a molecule's leftover ligands are left out, and only a few sorts of loss were searched. A form that has given off a by-product is assumed not to return, though on a hydroxylated oxide it might, by taking a neighbouring OH's proton.", "the_inhibitor's_fate": {"Cu(111)": {"note": "These leave out a possible way of decomposing, which wasn't searched.", "r²SCAN+rVV10": ["stays", "stays", "stays"], "rev-vdW-DF2": ["stays", "stays", "stays"], "optB88-vdW": ["stays", "stays", "stays"]}, "SiO₂": {"note": "These leave out its decomposition, which has no calculated rate.", "r²SCAN+rVV10": ["stays", "stays", "stays"], "rev-vdW-DF2": ["stays", "stays", "stays"], "optB88-vdW": ["stays", "stays", "stays"], "ωB97M-V": ["stays", "stays", "stays"]}}, "log10_of_the_precursor's_uptake_on_Cu(111)_over_that_on_SiO₂": {"without the inhibitor": {"r²SCAN+rVV10": [0.0, -0.1, -0.8], "rev-vdW-DF2": [-1.6, -3.1], "optB88-vdW": [-0.1, -0.8, -1.6]}}, "at_250_C": {"the inhibitor": "By r²SCAN+rVV10, on Cu(111) the inhibitor stays, and on SiO₂ it stays. On Cu(111) the layer may decompose far sooner than calculated, by a scission that wasn't searched. On SiO₂ H₂O removes a better-held molecule of the layer in very roughly 10^-2 s (C₈H₁₈O₃P* + H₂O → OctPO₃H₂ + OH*, +1.1 eV), which may only thin it, as it's crowded. What that leaves can differ from the calculated gap. On SiO₂ no rate is given for the layer's loss by heat.", "without the inhibitor": "By r²SCAN+rVV10, on Cu(111) the precursor is taken up by reacting (HfCp(NMe₂)₃ → C₁₁H₂₂HfN₃* + H*, by C–H scission), at about 10^4 s⁻¹. On Cu(111) that holds only if the H that it loses doesn't return, which is unlikely unless it reacts further, as the step is uphill in free energy even with that H gone as H₂. On SiO₂ the precursor is taken up by reacting (O–H* + HfCp(NMe₂)₃ → O–Hf(C₅H₅)(NMe₂)₂* + HNMe₂), at about 10^4 s⁻¹. Its calculated uptake is within tenfold on the two by r²SCAN+rVV10 and optB88-vdW, but at least tenfold faster on SiO₂ by rev-vdW-DF2. It's over 1 s⁻¹ on both by all 3 methods."}}, "run_times": {"about": "Measured hours of all the calculations that this pair draws on, most of which other records share. A card is a GPU.", "programs": ["dft", "dft", "PET-MAD-S 1.6.0", "dft-python", "simple-dftd3 1.7"], "r²SCAN+rVV10": {"core_hours": 5239.35, "card_hours": 0.39}, "rev-vdW-DF2": {"core_hours": 595.29}, "optB88-vdW": {"core_hours": 499.74}, "HSE06-D3(BJ)": {"core_hours": 130.82, "card_hours": 0.09}, "ωB97M-V": {"core_hours": 398.39, "card_hours": 0.19}, "searches, and other runs": {"core_hours": 2284.22, "card_hours": 0.37}}}